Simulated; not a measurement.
{"formula": "KLa2CuSe4", "space_group": "Cmcm", "property": "band gap", "method": {"name": "HSE06, without phonons or spin–orbit coupling, but for the values that name the coupling", "program": "dft", "known_error": "In our tests on 80 compounds of Cu or Ag, HSE06 missed the measured gap by 0.35 eV on average, and was usually too narrow."}, "notes": ["Coordinates of k are in the reciprocal axes of the conventional cell."], "values": {"band_gap_eV": 1.79, "gap_type": "indirect", "valence_top_at": "Γ", "conduction_bottom_at": "zone-boundary point k = (0, 1, 0)", "least_direct_gap_eV": 1.87, "least_direct_gap_at": "zone-boundary point k = (0, 1, 0)", "band_gap_with_spin_orbit_eV": 1.77}, "structure": {"cell": {"a": 4.267, "b": 14.525, "c": 14.644}, "sites": [["K", "4c", 0, 0.1075, 0.25], ["La", "8f", 0, 0.3648, 0.0627], ["Cu", "4c", 0, 0.8403, 0.25], ["Se", "4a", 0, 0, 0], ["Se", "4c", 0, 0.4336, 0.25], ["Se", "8f", 0, 0.2657, 0.6187]], "relaxed_in": "r²SCAN+rVV10", "starting_structure": "a calculated one, made by putting other elements into a structure from the Materials Project or the Crystallography Open Database and relaxing it with the learned potential PET-OMat"}, "ground_state": {"method": "r²SCAN+rVV10", "program": "dft", "energy_above_hull_meV_per_atom": 7, "band_gap_eV": 1.18, "magnetic_order": "none"}, "notes_on_the_results": {"notes": ["The gap with spin–orbit coupling is HSE06's, less the 0.02 eV that the coupling takes from the gap in r²SCAN on this structure."]}, "run_times": {"this_property": ["HSE06 single point with band energies (16 atoms, 40 k-points, bands at 2 k-points): 31 s on 32 vCPUs (AMD EPYC).", "r²SCAN single point, 2 runs (16 atoms): 20 s (24 k-points) and 34 s (80 k-points) on 4 vCPUs (Intel Xeon).", "r²SCAN single point with band energies (16 atoms, 24 k-points, bands at 60 k-points): 24 s on 16 vCPUs (Intel Xeon).", "r²SCAN single point with band energies (16 atoms, 24 k-points, bands at 10 k-points): 27 s on 4 vCPUs (Intel Xeon).", "r²SCAN+SOC single point with band energies (16 atoms, 24 k-points, with a search for the band edges over many further k-points): 34 s on 16 vCPUs (Intel Xeon).", "Together these used 37 vCPU-minutes.", "Of these, the runs added for a study of the band edges with spin–orbit coupling (methods run: r²SCAN, r²SCAN+SOC) used 21 vCPU-minutes.", "A calculation may also rest on runs that weren't added for it."]}}